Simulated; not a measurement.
{"material": "amorphous Hf₅₉Y₃₁Ta₁₀ oxide", "nominal_atomic_percent": {"Hf": 20.38, "O": 65.46, "Ta": 3.45, "Y": 10.71}, "how_its_cells_were_made": "The learned potential PET-MAD-S 1.6 cooled 6 melts of about 99 atoms (starting temperature 4400 to 4500 K) at 96 to 290 K/ps, with its pressure corrected to DFT's, to 45% of their starting temperature, and then to 300 K in a few ps. VASP, in r²SCAN+rVV10 without spin, then relaxed each glass's atoms and volume at 0 K. Springs kept the hot anions from pairing. So fast a quench leaves more disorder than a real glass has, and the composition may really crystallise or unmix.", "cell": "Number 4 of 6. One cell's values scatter about the glass's.", "atoms_in_the_cell": {"Hf": 20, "O": 65, "Ta": 4, "Y": 10}, "structure": {"method": "A learned potential's quench, last relaxed in r²SCAN+rVV10 by our DFT code.", "cubic_cell_side_angstrom": 10.733, "positions_angstrom": {"Hf": [[6.11, 2.19, 3.11], [6.6, 4.55, 6.27], [6.03, 4.65, 0.53], [3.68, 4.96, 2.91], [1.67, 8.09, 2.62], [3.44, 10.41, 9.57], [9.34, 10.31, 9.05], [6.81, 10.19, 0.74], [3.7, 10.63, 2.29], [8.63, 4.75, 9.09], [6.62, 7.48, 3.34], [0.65, 0.84, 5.96], [8.63, 2.21, 0.69], [6.25, 2.09, 9.02], [8.61, 4.13, 3.5], [3.12, 2.6, 0.41], [9.1, 10.4, 3.61], [1.12, 7.95, 6.28], [0.96, 2.71, 3.27], [0.52, 2.42, 9.02]], "O": [[10.32, 8.65, 7.86], [1.33, 7.28, 4.4], [7.31, 3.26, 7.69], [4.83, 0.77, 3.7], [1.94, 9.2, 9.03], [7.54, 5.86, 10.59], [2.6, 1.23, 5.15], [7.43, 3.56, 1.93], [4.7, 3.48, 1.87], [4.73, 3.07, 9.91], [4.63, 5.65, 10.27], [9.55, 0.02, 5.52], [0.03, 6.89, 1.64], [1.56, 9.85, 6.13], [8.26, 8.56, 4.4], [2.06, 3.95, 1.77], [7.95, 5.79, 7.53], [10.16, 3.85, 8.0], [6.38, 3.75, 4.36], [0.13, 0.82, 3.51], [7.63, 9.12, 9.9], [6.63, 1.35, 1.34], [5.05, 5.69, 7.21], [2.07, 6.71, 10.23], [4.04, 0.81, 0.57], [0.48, 2.76, 5.25], [7.96, 1.04, 9.72], [10.48, 4.85, 3.81], [2.77, 9.46, 3.62], [4.76, 8.73, 9.55], [2.82, 6.56, 2.07], [7.57, 8.63, 1.92], [4.19, 10.45, 7.71], [1.33, 6.66, 7.81], [8.13, 6.03, 2.95], [7.99, 9.85, 7.57], [3.23, 7.92, 6.39], [6.33, 0.84, 7.34], [4.71, 3.14, 6.54], [2.08, 1.25, 9.93], [8.85, 0.23, 1.56], [1.8, 2.01, 7.4], [2.19, 4.54, 6.72], [10.56, 9.11, 2.82], [10.07, 6.89, 5.89], [5.49, 6.16, 2.06], [7.33, 3.43, 10.17], [1.94, 3.84, 9.79], [2.77, 3.62, 4.18], [10.05, 6.33, 9.71], [5.24, 8.44, 4.48], [10.32, 1.11, 10.35], [5.65, 0.24, 9.76], [2.38, 9.33, 1.04], [5.16, 9.33, 1.61], [2.14, 1.42, 2.04], [4.16, 5.86, 4.59], [7.72, 1.28, 4.04], [9.9, 2.9, 2.27], [10.32, 9.05, 10.45], [10.14, 1.04, 7.75], [5.95, 8.33, 7.04], [9.91, 3.64, 10.48], [8.58, 3.82, 5.51], [6.75, 6.43, 5.25]], "Ta": [[0.73, 7.8, 9.31], [2.96, 2.96, 6.03], [4.8, 7.05, 5.87], [6.11, 9.78, 8.25]], "Y": [[3.76, 10.13, 5.52], [9.88, 7.06, 3.71], [3.14, 5.38, 8.59], [4.16, 7.51, 0.51], [0.49, 0.0, 1.24], [8.8, 7.48, 0.51], [10.7, 4.74, 6.13], [0.7, 5.13, 0.54], [8.17, 1.56, 6.3], [8.23, 7.83, 6.61]]}}, "density": {"method": "The volume that VASP's r²SCAN+rVV10 gave after the learned potential's quench.", "known_error": "It was 4% from the measured density (root mean square) in 45 oxide glasses and dense films.", "g_per_cm3": 8.36}, "thermal_conductivity": {"method": "Calculated by the harmonic theory of Allen and Feldman, in r²SCAN+rVV10 without spin, by our plane-wave PAW DFT code. That relaxed the cell's atoms again at its volume, to 0.003 eV/Å, and found its force constants by perturbation theory, at 500 eV and Γ. They were interpolated to 4×4×4 wavevectors, with the long-ranged forces of the Born charges. A mode's diffusivity sums its couplings to the others by the heat flux, and we gave that sum's delta function a Gaussian's standard deviation of 1.1 meV, which is four spacings of the lower half of the modes. The modes have Bose–Einstein statistics, and the structure is frozen at every temperature. Anharmonicity, the long free paths of sound waves, any electrons' heat and a film's interfaces are left out.", "known_error": "It usually reads low, and it failed its check on films. For about 55 bulk oxide glasses at room temperature, it gave a median 0.8 of the measured value, and 0.65 to 1.1 for eight in ten. About a quarter of those were measured as diffusivities, which we multiplied by our own heat capacities. For 19 oxide and nitride films the median was 0.8 too, but that range was 0.5 to 1.6, and it predicted the changes between one laboratory's films no better than assuming none. In–Zn and In–Ga–Zn oxides read 0.45 to 0.75, and no oxide of Hf or Zr could be checked. Other temperatures are nearly unchecked, and the cold values can be much lower still, as Si₃N₄'s was at 100 K.", "cautions": ["Some of these results are doubtful; see the notes after them."], "at_300_k_w_per_m_k": 0.902, "along_x_y_and_z_at_300_k_w_per_m_k": [0.888, 0.921, 0.897], "by_temperature_w_per_m_k": {"100 K": 0.453, "150 K": 0.624, "200 K": 0.75, "250 K": 0.839, "300 K": 0.902, "400 K": 0.979, "500 K": 1.02, "600 K": 1.05}, "notes_on_the_results": {"cautions": ["In this cell, the Bragg reflections are near or over our limit for a glass, so there may be some crystalline order."]}}, "dielectric_response": {"method": "Perturbation theory in r²SCAN+rVV10 by our DFT code, on a shifted 2×2×2 mesh, with the ions' part from the harmonic modes at Γ. One soft mode can dominate that part in a cell.", "known_error": "These weren't themselves checked against measurements. In 356 oxide cells both constants were a median 2% above those of a method in VASP, whose static constant erred by about 25% against measured oxides. That one was 1.6 to 1.8 times too high for five of nine films with much La or Zr, and only 0.4 to 0.6 of the four highest measured constants, those of Nb₂O₅, SrTa₂O₆, LaLuO₃ and a bismuth borate.", "electronic_dielectric_constant": 4.38, "static_dielectric_constant": 22.8, "mean_born_charges_e": {"Hf": 5.02, "O": -2.51, "Ta": 5.87, "Y": 3.92}}, "notes_on_the_results": {"remarks": ["1 of the 6 melts showed Bragg peaks at first, and ended amorphous only when cooled again, faster."]}, "run_times": ["r²SCAN+rVV10 relaxation, perturbation theory with a field and Allen–Feldman sums in our DFT code (99 atoms): 711 s on 16 vCPUs (AMD EPYC)."]}